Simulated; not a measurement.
{"formula": "Re3S4Cl", "space_group": "P2_1/c", "property": "refractive index and optical absorption", "method": {"name": "r²SCAN by independent particles, moved to HSE06's gap, without excitons, local fields, phonons or spin–orbit coupling", "program": "dft", "known_error": "In our tests on 54 crystals with direct gaps over 1.2 eV, it missed the refractive index measured below the gap by 3% on average, while Abbe numbers were about a quarter too high, and absorption near the edge was often only half the measured."}, "notes": ["If p, d or f levels of Re form a band edge, spin–orbit coupling mixes them, which can brighten a weak or forbidden transition, though not one that parity forbids.", "The onsets share the error of HSE06's gap. We have no test on such crystals, and in our tests on other compounds of early transition metals HSE06 was usually wider than the measured gap, mostly an edge of absorption, by 0.4 to 1.0 eV.", "The remaining notes are on the crystal's structure and ground state.", "The gap in r²SCAN is typically 20 to 30% too narrow, by our tests."], "caution": "Some of these results are doubtful; see the notes after them.", "structure": {"cell": {"a": 6.412, "b": 11.429, "c": 11.141, "beta": 113.22}, "sites": [["Re", "4e", 0.0285, 0.0712, 0.1534], ["Re", "4e", 0.0301, 0.1438, 0.9346], ["Re", "4e", 0.3062, 0.5202, 0.5633], ["S", "4e", 0.2315, 0.716, 0.4793], ["S", "4e", 0.2746, 0.0525, 0.8437], ["S", "4e", 0.2839, 0.5854, 0.7611], ["S", "4e", 0.3391, 0.1776, 0.1413], ["Cl", "4e", 0.0824, 0.1547, 0.3685]], "relaxed_in": "r²SCAN", "starting_structure": "a calculated one from the Materials Project"}, "values": {"refractive_index_at_long_wavelengths": 2.83, "electronic_permittivity": 8.02, "refractive_index_at_589_nm": 3.12, "refractive_index_at_589_nm_by_polarisation": {"along b": 3.02, "nearly perpendicular to the ab plane": 3.04, "at 7° from a": 3.3}, "birefringence_at_long_wavelengths": 0.176, "birefringence_at_589_nm": 0.278, "abbe_number": null, "onset_of_direct_absorption_at_1_per_μm_eV": 2.62, "onset_above_band_gap_eV": 0.09, "onset_of_direct_absorption_at_10_per_μm_eV": 3.05, "direct_absorption_at_589_nm_per_μm": 0, "efficiency_of_an_ideal_solar_cell_0.5_μm_thick_by_direct_absorption_percent": 10.1}, "ground_state": {"method": "r²SCAN", "program": "dft", "energy_above_hull_meV_per_atom": 0, "magnetic_order": "none"}, "notes_on_the_results": {"notes": ["Every transition is moved up by 0.61 eV, which makes the least direct gap 2.53 eV, as in HSE06. That is also its band gap.", "The transition across r²SCAN's least direct gap, at Γ, is forbidden or nearly so: its Kane energy 2|p|²/m is under 0.01 eV. The first transition at that point whose mean Kane energy is 1 eV or more lies 0.14 eV higher.", "The polarisations' onsets lie close together: their spread, from where one reaches 1 per μm to where all do, is 0.06 eV.", "Up to 10 eV, the mean ε₂, smoothed by 0.1 eV, has a peak of 13 at 4.2 eV.", "The mean index rises by 0.3606 from 656 to 486 nm, for an Abbe number of 5.9, which doesn't count, since the crystal absorbs at or near those wavelengths.", "Sunlight (AM1.5G) offers 5.8 mA/cm² above the band gap of 2.53 eV, of which a film 500 nm thick on a mirror, with no reflection at its front, absorbs 4.9. With only the radiative loss of a perfect absorber with that gap, a film's efficiency would be 10.1%.", "Spin–orbit coupling, which is left out, narrows the least direct gap by 0.08 eV, and may move the onsets by as much.", "The remaining notes are on the crystal's structure and ground state.", "Learned potentials relaxed some other structures of this formula and put them higher, and DFT didn't calculate them, so one may still be lower."]}, "run_times": {"this_property": ["HSE06 single point with band energies (32 atoms, 12 k-points, bands at 6 k-points): 36 s on 32 vCPUs (AMD EPYC).", "r²SCAN single point with independent-particle optics (32 atoms, 24 k-points, 350 bands, k·p interpolation between the k-points): 95 s on 16 vCPUs (AMD EPYC).", "r²SCAN single point with independent-particle optics (32 atoms, 24 k-points, 1 k-point for the optics, 114 empty bands): 32 s on 16 vCPUs (AMD EPYC).", "Together these used 53 vCPU-minutes."]}}